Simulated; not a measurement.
{"formula": "GaAs", "space_group": "F-43m", "property": "core-level shift in X-ray photoemission", "of": {"line": "Ga 2p", "reference": "gallium, in space group 64"}, "method": {"name": "r²SCAN without spin–orbit coupling, with a core electron taken out of one atom in a supercell of 32 atoms, and the valence electrons relaxed (ΔSCF). Our own script subtracts the reference crystal's result", "program": "VASP 6.6.1, with our DFT code and pydefect 0.10.1 for a charged supercell's images", "known_error": "In our tests on 31 lines of mostly covalent crystals with a gap and no oxygen or halogen, it missed the measured shifts by 0.3 eV on average, usually too high, and by about 0.9 in diamond, AlN and ZnS, while in ionic oxides most shifts were about 1 eV too high."}, "notes": ["The hole leaves the supercell charged. The screening part includes a correction of +0.20 eV for its periodic images, with the electrons' permittivity of 11.6 that our DFT code gives in r²SCAN.", "Counted from the valence band's top, as the known error's measurements of such crystals are too, a shift tells as much of that top as of the atom's charge. Counted from the Fermi level, as most spectra are, the line would lie higher by up to that top's real distance from the conduction band. The top is r²SCAN's, whose error differs between kinds of state, so a small shift between two crystals with unlike tops may be the functional's.", "A positive shift is a higher binding energy than the reference's. The initial-state part is from the level's depth in the ground state, and the screening part is positive where the hole is screened less well than in the reference. Satellites, vibrations and surfaces are left out.", "The level's depth is from the crystal's own cell, and the screening part from two runs of the supercell with the same settings, with the hole and without. There the hole's atom is a species of its own, and the others may have softer PAW files.", "The reference was calculated at its measured structure."], "structure": {"cell": {"a": 5.666}, "sites": [["Ga", "4a", 0, 0, 0], ["As", "4c", 0.25, 0.25, 0.25]], "relaxed_in": "r²SCAN", "starting_structure": "a measured one from the Crystallography Open Database"}, "values": {"binding_energy_from_the_valence_band_top_eV": 1116.65, "binding_energy_shift_eV": 0.25, "initial_state_part_eV": -0.32, "screening_part_eV": 0.56, "counted_from": "the valence band's top", "reference_counted_from": "the Fermi level"}, "ground_state": {"method": "r²SCAN", "program": "our DFT code", "energy_above_hull_meV_per_atom": 0, "magnetic_order": "none"}, "notes_on_the_results": {"notes": ["The remaining notes are on the crystal's structure and ground state.", "At its size, the gap in r²SCAN is typically 20 to 40% too narrow, by our tests, and can be under half the real one."]}, "run_times": {"this_property": ["Our DFT code, r²SCAN DFPT permittivity and Born charges with their ground state (2 atoms, 9×9×9 k-mesh, 9×9×9 k-mesh for the density and further k-points of its own for the field's response): 9 s on 4 vCPUs (AMD EPYC).", "pydefect, image-charge correction: 1 s on 4 vCPUs (AMD EPYC).", "Its runs, timed or not, include those on its reference."]}}